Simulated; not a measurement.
{"formula": "ScTa2Ru3", "space_group": "P4/mmm", "property": "relaxed structure and formation energy", "method": {"name": "r²SCAN", "program": "dft", "known_error": "On alloys and other crystals with few anions or none in our tests, it missed measured formation enthalpies by 0.05 eV per atom and volumes by 1.5% on average. Its competing phases and elements may have used any of our builds. Put on one zero, their energies agreed within 0.13 meV per atom in nine of ten, but about one magnetic run in fifty ended in another state."}, "notes": ["A learned potential took the relaxation's first steps, and DFT finished it. No distortion of lower symmetry was looked for, except any that an order of spins or orbitals brings, so the crystal may be unstable against one.", "The values with spin–orbit coupling rest on a further run, with no atom moved and the spins started along c. All the others leave it out.", "The hull is built from a list of measured and predicted phases of these elements, in the same method. Most of those were relaxed by a learned potential and then loosely by DFT, which in a few left the potential's cell as it was.", "In our tests the cohesive energies of 22 transition metals missed by 0.4 eV per atom on average, and a compound carries its elements' errors in proportion.", "The states at the Fermi level are averaged over about 0.1 eV.", "A label such as Ru1 counts that element's sites, in the structure's order.", "The formation energy is relative to hcp Sc (ferromagnetic in r²SCAN, unlike the real metal; the moments lower that metal by about 40 meV per Sc atom), bcc Ta and hcp Ru.", "Our list of phases has no other structure of this formula, so none was compared.", "The magnetic orders were compared without spin–orbit coupling, which is strong on Ru, and can change which is lowest."], "caution": "Some of these results are doubtful; see the notes after them.", "structure": {"cell": {"a": 3.165, "c": 9.531}, "sites": [["Sc", "1a", 0, 0, 0], ["Ta", "2g", 0, 0, 0.3335], ["Ru", "1d", 0.5, 0.5, 0.5], ["Ru", "2h", 0.5, 0.5, 0.1762]], "relaxed_in": "r²SCAN", "before_relaxation": {"source": "a calculated one from the Alexandria database", "space_group": "P4/mmm", "cell": {"a": 3.182, "c": 9.582}, "sites": [["Sc", "1a", 0, 0, 0], ["Ta", "2g", 0, 0, 0.3336], ["Ru", "1d", 0.5, 0.5, 0.5], ["Ru", "2h", 0.5, 0.5, 0.1759]]}}, "values": {"formation_energy_eV_per_atom": -0.571, "energy_above_hull_meV_per_atom": 26, "cohesive_energy_eV_per_atom": 7.04, "band_gap_eV": 0.0, "states_at_fermi_level_per_eV_per_atom": 0.43, "unenhanced_sommerfeld_coefficient_mJ_per_K2_per_mol_of_atoms": 1.0, "density_g_per_cm3": 12.35, "volume_Å3_per_atom": 15.91, "magnetic_order": "ferromagnetic", "kind_of_order_is_decided_in_this_method": false, "net_moment_μB_per_formula_unit": 0.28, "formation_energy_with_spin_orbit_eV_per_atom": -0.576, "band_gap_with_spin_orbit_eV": 0.0, "states_at_fermi_level_with_spin_orbit_per_eV_per_atom": 0.43, "dimensions_of_bonding": 3, "is_polar": false, "nearest_neighbours_Å": {"Ta–Ru": 2.69, "Sc–Ru": 2.8}, "neighbours": {"Sc": "8 Ru at 2.80 Å, 4 Sc at 3.16 Å and 2 Ta at 3.18 Å", "Ta": "8 Ru (4 at 2.69 and 4 at 2.74 Å), 5 Ta (4 at 3.16 and 1 at 3.17 Å) and 1 Sc at 3.18 Å", "Ru1": "8 Ta at 2.74 Å and 6 Ru (2 at 3.09 and 4 at 3.16 Å)", "Ru2": "4 Ta at 2.69 Å, 4 Sc at 2.80 Å and 5 Ru (1 at 3.09 and 4 at 3.16 Å)"}, "lowest_mixture_of_other_formulas": [{"formula": "ScTaRu2", "space_group": "Fm-3m", "share_of_atoms": 0.667, "formation_energy_eV_per_atom": -0.68, "structure_is_from": "the Materials Project"}, {"formula": "TaRu", "space_group": "P2/m", "share_of_atoms": 0.333, "formation_energy_eV_per_atom": -0.429, "structure_is_from": "our own calculations"}], "energy_above_that_mixture_meV_per_atom": 26}, "notes_on_the_results": {"notes": ["The magnetic order is undecided, since the lowest states are too close to rank with confidence. DFT often gives a metal weak moments that the real one lacks, so this one's may not be real."]}, "run_times": {"relaxation_and_ground_state": ["The learned potential PET-MAD, first guess at the structure, which DFT may not use (6 atoms): 9 s on 4 vCPUs (AMD EPYC).", "r²SCAN single point, 10 runs: from 7 s (6 atoms, 324 k-points, light settings) to 38 s (12 atoms, 192 k-points, spin-polarised, light settings) on 4 vCPUs (AMD EPYC), summing to 3.5 min.", "r²SCAN single point (12 atoms, 484 k-points, spin-polarised): 24 s on 16 vCPUs (AMD EPYC).", "r²SCAN relaxation (6 atoms, 392 k-points, spin-polarised, 6 steps): 17 s on 16 vCPUs (AMD EPYC).", "r²SCAN single point (12 atoms, 200 k-points, spin-polarised, light settings): 1.8 min on 4 vCPUs (AMD EPYC).", "r²SCAN single point with band energies (6 atoms, 968 k-points, bands at 234 k-points, spin-polarised): 12 s on 16 vCPUs (AMD EPYC).", "r²SCAN single point with density of states (6 atoms, 243 k-points, 1,944-point k-mesh for the density of states, spin-polarised): 16 s on 4 vCPUs (AMD EPYC).", "r²SCAN+SOC single point with density of states (6 atoms, 243 k-points, 1,944-point k-mesh for the density of states): 34 s on 16 vCPUs (AMD EPYC).", "Together these used 46 vCPU-minutes."]}}